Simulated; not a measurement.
{"property": "binding energies and charge levels of a defect pair", "host": "In₀.₅Ga₀.₅As, with In and Ga in alternate (001) planes (the real alloy is mostly random)", "formula": "InGaAs2", "space_group": "P-4m2", "defect": "C on a site of As next to C on a site of As", "symbol": "C_As–C_As", "method": "The defects' values and the gaps are calculated by DFT, and not measured. The main ones are the hybrid HSE06's, with r²SCAN's beside them where those were obtained. The program is the DFT code, a plane-wave PAW code, at 420 eV, with one mean-value k-point in each supercell. In every functional the cell is held at r²SCAN's lattice, and the host's sites and the distances between them are r²SCAN's. At each charge r²SCAN relaxed many starts in the small cell (sites, bonds made or broken, spins and random moves), and the best of those in the main cell. HSE06 then relaxed the best few at the charges that might be stable, with further starts where a carrier might settle on one atom. In the main cell the lowest states' energies add r²SCAN's change from that k-point to a 2×2×2 mesh. Charged cells have Kumagai and Oba's correction (Phys. Rev. B 89, 195205), by our own code, with the static permittivity. Band edges are the perfect crystal's in the same functional, a hybrid's from a coarse mesh plus r²SCAN's change to a fine one, and they aren't shifted to the measured gap. As a check of the size, r²SCAN's lowest structures were relaxed again in the large cell. There is no spin–orbit coupling, dispersion term or vibrational energy. Each run's spin is collinear and fixed. Open shells with no net spin were tried only on dangling bonds in a covalent crystal, or where some moments had turned over by themselves. Holes on separate anions were mostly tried only with parallel spins, so their net spin is undecided.", "known_error": "Against 60 measured levels of pairs, most of them in Si and none a deep one in an oxide, this method's HSE06 missed by 0.09 eV on average and by at most 0.42, so close levels or spins may be in the wrong order, and 14 of the 60 came out metastable or at or beyond a band's edge. Against 18 measured binding energies HSE06 missed by 0.21 eV on average and by at most 0.74, nearly always binding too strongly. Other functionals' values weren't checked against measurements. Levels in wide-gap oxides and nitrides are probably less sure, since they move with the share of exact exchange. The large cell moved about 95% of r²SCAN's levels and bindings by 0.09 eV or less, though it tends to move a layered host's further. Searching 61 defects again, with three times the random moves, found a lower state in HSE06 for 5 of them, by 0.2 to 0.5 eV, and at 7 of 183 stable charges.", "definitions": "The two parts are nearest neighbours of their kinds of site, and an interstitial lies beside its partner or on an atom beside it. A binding energy is the separate parts' energy less the pair's, so it's positive where they attract. At a fixed charge the parts share it in the cheapest way that their counted states allow, which may leave a hole (h⁺) or an electron (e⁻) to the crystal. At a given Fermi level each has its own stable charge, and electrons come and go at that level. A neutral defect is the lowest of its neutral state and its charged ones with their carriers given to the crystal, at the band's edge or self-trapped. Each charge has the lowest sites, shape and spin that were found for it, so a level may join states on unlike sites. Levels are thermodynamic. Stable charges, structures and unlabelled values are HSE06's. A level at or just beyond an edge is of a localised state, and may lie inside the real gap, above all where HSE06's is too narrow. Another functional's values are for the same charges, from its own valence band, and may lie outside its own gap. They're left out where no such state was obtained in it, or its lowest isn't counted. A state isn't counted if a carrier has over 30% of its weight spread on the far half of the atoms, so shallow, hydrogen-like levels are missing, and such a donor or acceptor shows as charged across the gap. Nor is one in which the host breaks down at an extreme charge, by joining its anions with more holes than the parts bring or by further atoms leaving their sites, though most that have a milder charge's shape do count, as do most pairs with v_O at +2. Such states weren't searched in full. A state's energy is its cell's less the perfect cell's, with its electrons exchanged at the valence band's top and no reservoir for its atoms. Its nearest atoms are in Å from its middle. An atom's moment is the spin in its share of the cell, which can be a neighbour's dangling bond's. A small v is a vacancy.", "notes_with_values_in_HSE06_unless_they_name_another_method": ["Some of these results are doubtful; see the notes after them."], "band_gap_eV": {"HSE06": 0.63, "r2SCAN": 0.29}, "binding_energies": {"at_fixed_charge": [{"reaction": "C_As(-1) + C_As(-1) + 4 h⁺ → C_As–C_As(+2)", "binding_eV": {"HSE06": 1.49}}, {"reaction": "C_As(-1) + C_As(-1) → C_As–C_As(-2)", "binding_eV": {"HSE06": -0.32, "r2SCAN": -0.31, "r2SCAN_in_the_large_cell": -0.28}}], "by_fermi_level_in_HSE06": [{"fermi_level": "the valence band's top", "reaction": "C_As(-1) + C_As(-1) → C_As–C_As(+2) + 4 e⁻", "binding_eV": {"HSE06": 1.49}}, {"fermi_level": "mid-gap", "reaction": "C_As(-1) + C_As(-1) → C_As–C_As(+2) + 4 e⁻", "binding_eV": {"HSE06": 0.24}}, {"fermi_level": "the conduction band's bottom", "reaction": "C_As(-1) + C_As(-1) → C_As–C_As(-2)", "binding_eV": {"HSE06": -0.32}}], "between_neutral_defects_in_HSE06": {"binding_eV": {"HSE06": 0.55}, "with_their_carriers_in_the_crystal": ["C_As(-1)"]}, "further_apart_in_r2SCAN": {"charge": -2, "about": "Some pairings beyond nearest neighbours, on the nearest pair's kinds of site, each relaxed once at its spin, with no search. A negative energy means that it's bound more strongly.", "pairings": [{"sites_apart_Å": 5.87, "energy_above_the_nearest_pair_eV": {"r2SCAN": -0.08}}, {"sites_apart_Å": 5.92, "energy_above_the_nearest_pair_eV": {"r2SCAN": -0.08}}]}}, "stable_charges_in_HSE06": [2, -2], "charge_transition_levels": [{"transition": "(+2/-2)", "above_valence_band_eV": {"HSE06": 0.45, "r2SCAN": 0.23, "r2SCAN_in_the_large_cell": 0.22}, "below_conduction_band_in_HSE06_eV": 0.17}], "levels_of_metastable_charges_between": [{"transition": "(+2/+1)", "above_valence_band_eV": {"HSE06": 0.55, "r2SCAN": 0.31}, "below_conduction_band_in_HSE06_eV": 0.08}, {"transition": "(+1/0)", "above_valence_band_eV": {"HSE06": 0.4, "r2SCAN": 0.2}, "below_conduction_band_in_HSE06_eV": 0.23}], "parts_alone": {"C_As": {"stable_charges_in_HSE06": [-1], "charge_transition_levels": []}}, "states": [{"method": "HSE06, with r²SCAN's change to the finer mesh in its energy", "charge": 2, "stable_for_fermi_levels_eV": [0.0, 0.45], "net_spin_μB": 0, "structure": "One C lies 0.63 Å from a 4-fold site of As, with 1 C at 1.25 Å, 1 Ga at 2.08 Å and 2 In at 2.65 to 2.67 Å. One C lies 0.63 Å from a 4-fold site of As, with 1 C at 1.25 Å and 1 Ga at 2.03 Å. A 4-fold site of As is empty, 4.06 Å from the C and 4.82 Å from the C. Those two atoms are 1.25 Å apart. Of the host's other atoms, these have drawn together: In–In from 4.15 to 3.10 Å.", "energy_eV": {"HSE06": 9218.161}, "of_which_Kumagai_Oba_correction_eV": 0.15, "nearest_atoms": ["C -0.07 0.66 1.00", "C -1.30 0.75 1.18", "Ga -2.97 0.71 2.34", "In -0.03 -1.38 -0.72", "Ga 1.55 0.69 2.31", "In 3.07 -1.39 -0.62", "In -0.73 2.72 -0.52", "Ga 1.37 1.09 -3.80", "Ga 1.39 -3.99 -3.85", "As -2.80 2.74 3.74", "As -2.78 -1.36 3.70", "As 3.57 0.65 0.96"], "next_state_found": {"method": "HSE06", "higher_by_eV": {"HSE06": 0.38}, "net_spin_μB": 0, "structure": "One C lies 0.56 Å from a 4-fold site of As, with 1 C at 1.25 Å, 1 Ga at 2.07 Å and 1 In at 2.64 Å. One C lies 0.70 Å from a 4-fold site of As, with 1 C at 1.25 Å and 1 Ga at 1.99 Å. A 4-fold site of As is empty, 4.22 Å from the C and 3.83 Å from the C. Those two atoms are 1.25 Å apart. Of the host's other atoms, these have drawn together: In–In from 4.15 to 3.06 Å."}}, {"method": "HSE06, with r²SCAN's change to the finer mesh in its energy", "charge": 1, "stable_for_fermi_levels_eV": null, "net_spin_μB": 1, "structure": "One In lies between the sites, with 2 As at 2.74 to 2.80 Å, 1 Ga at 2.99 Å and 1 In at 3.08 Å. One C lies 0.68 Å from a 4-fold site of As, with 1 C at 1.24 Å, 1 Ga at 2.01 Å and 1 In at 2.55 Å. One C lies 0.67 Å from a 4-fold site of As, with 1 C at 1.24 Å, 1 Ga at 2.01 Å and 1 In at 2.51 Å. A 4-fold site of In is empty, 1.24 Å from the In, 2.94 Å from the C and 2.96 Å from the C. A 4-fold site of As is empty, 1.55 Å from the In, 4.31 Å from the C and 4.89 Å from the C. The two empty sites are 2.62 Å apart. Its largest moments, in μB, are 0.24 on Ga, 0.20 on In and 0.12 on In.", "energy_eV": {"HSE06": 9218.71}, "of_which_Kumagai_Oba_correction_eV": -0.002}, {"method": "HSE06, with r²SCAN's change to the finer mesh in its energy", "charge": 0, "stable_for_fermi_levels_eV": null, "net_spin_μB": 0, "structure": "One In lies between the sites, with 1 Ga at 2.70 Å, 2 As at 2.78 to 2.82 Å and 1 In at 2.95 Å. One C lies 0.71 Å from a 4-fold site of As, with 1 C at 1.24 Å, 1 Ga at 2.00 Å and 1 In at 2.59 Å. One C lies 0.67 Å from a 4-fold site of As, with 1 C at 1.24 Å, 1 Ga at 2.01 Å and 1 In at 2.46 Å. A 4-fold site of In is empty, 1.37 Å from the In, 2.99 Å from the C and 2.98 Å from the C. A 4-fold site of As is empty, 1.45 Å from the In, 4.37 Å from the C and 4.89 Å from the C. The two empty sites are 2.62 Å apart.", "energy_eV": {"HSE06": 9219.106}, "of_which_Kumagai_Oba_correction_eV": 0}, {"method": "HSE06, with r²SCAN's change to the finer mesh in its energy", "charge": -2, "stable_for_fermi_levels_eV": [0.45, 0.63], "net_spin_μB": 0, "structure": "One C lies on a 4-fold site of As, with 2 Ga at 2.03 Å and 2 In at 2.23 to 2.28 Å. One C lies on a 4-fold site of As, with 2 Ga at 2.03 Å and 2 In at 2.23 to 2.28 Å. Those two atoms are 3.95 Å apart.", "energy_eV": {"HSE06": 9219.975}, "of_which_Kumagai_Oba_correction_eV": 0.469, "nearest_atoms": ["C 0.00 -1.98 0.00", "C 0.00 1.98 0.00", "Ga -1.69 -2.04 1.13", "Ga 1.69 -2.04 1.14", "Ga 1.69 2.03 1.13", "Ga -1.69 2.03 1.13", "In 0.00 3.73 -1.37", "In 0.00 -3.74 -1.37", "In 0.00 0.00 -1.13"], "next_state_found": {"method": "HSE06, with r²SCAN's change to the finer mesh in its energy", "higher_by_eV": {"HSE06": 0.12}, "net_spin_μB": 0, "structure": "One C lies on a 4-fold site of As, with 2 Ga at 2.03 to 2.09 Å and 2 In at 2.24 Å. One C lies on a 4-fold site of As, with 2 Ga at 2.04 to 2.09 Å and 2 In at 2.23 to 2.24 Å. Those two atoms are 3.71 Å apart."}}], "search": {"charges_tried": [-4, -3, -2, -1, 0, 1, 2, 3, 4], "r2SCAN_relaxations_in_the_small_cell": 497, "r2SCAN_relaxations_in_the_main_cell": 45, "HSE06_relaxations": 15}, "host_crystal": {"lattice": "relaxed in r²SCAN", "primitive_cell_Å": ["4.1527 0.0000 0.0000", "0.0000 4.1527 0.0000", "0.0000 0.0000 5.9236"], "atoms_Å": ["In 0.0000 0.0000 0.0000", "Ga 2.0764 2.0764 2.9618", "As 0.0000 2.0764 1.5987", "As 2.0764 0.0000 4.3249"], "static_permittivity_in_r2SCAN_xx_yy_zz": [13.7, 13.7, 13.3], "supercells": {"small": {"atoms": 64, "nearest_image_Å": 11.7}, "main": {"atoms": 216, "nearest_image_Å": 17.6, "matrix": [[3, -3, 0], [3, 3, 0], [0, 0, 3]], "k_point": [0.23, -0.23, -0.25]}, "large": {"atoms": 408, "nearest_image_Å": 24.2}}}, "notes_on_the_results": {"notes_with_values_in_HSE06_unless_they_name_another_method": ["C_As–C_As(0) has more of the host's atoms off their sites than at -2, so its further carriers may be held by the rearranged host as much as by the defect."]}, "run_times": ["search of many r²SCAN relaxations, four at a time, in the small cell, 11 runs (64 atoms): 850 to 4,069 s each on 16 vCPUs (AMD EPYC).", "r²SCAN relaxation, in the main cell, 49 runs: 7 to 25 s each on one H100.", "HSE06 band edges, in the primitive cell (4 atoms): 13 s on 32 vCPUs (AMD EPYC).", "r²SCAN band edges, in the primitive cell, 2 runs (4 atoms): 5 to 14 s each on 32 vCPUs (AMD EPYC).", "HSE06 relaxation, in the main cell, 16 runs: 20 to 63 s each on one H100.", "r²SCAN single point, in the main cell on 2×2×2 k-points, 20 runs: 12 to 22 s each on one H100.", "r²SCAN single point, in the main cell, 5 runs: 5 to 8 s each on one H100.", "r²SCAN relaxation, in the large cell, 4 runs: 15 to 20 s each on one H100."]}